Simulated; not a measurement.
{"formula": "BaPd(IO3)4", "space_group": "P1", "property": "band gap under pressure", "method": {"name": "r²SCAN, from cells of slightly less and more volume with the shape and atoms relaxed, at 0 K", "program": "dft", "known_error": "In our tests of r²SCAN on nine mostly stiff crystals without moments, the gap's dE/d ln V was on average 1.0 eV from the measured one and its dE/dP 7 meV per GPa, though a soft crystal's error per GPa can be many times that."}, "notes": ["The slopes leave out spin–orbit coupling, which can change them.", "The remaining notes are on the crystal's structure and ground state.", "In our tests on compounds of Rh, Ir, Pd, Pt or Au with oxygen or a halogen, the gap in r²SCAN was typically 30 to 50% narrower than HSE06's, which may itself be too wide."], "caution": "Some of these results are doubtful; see the notes after them.", "structure": {"cell": {"a": 5.835, "b": 7.374, "c": 8.109, "alpha": 105.35, "beta": 94.36, "gamma": 112.66}, "sites": [["Ba", "1a", 0.0008, 0.0003, 0.0003], ["Pd", "1a", 0.2191, 0.9977, 0.4747], ["I", "1a", 0.3011, 0.6928, 0.6898], ["I", "1a", 0.3075, 0.6432, 0.1739], ["I", "1a", 0.6111, 0.3441, 0.848], ["I", "1a", 0.6823, 0.308, 0.3425], ["O", "1a", 0.0326, 0.3955, 0.0943], ["O", "1a", 0.0801, 0.7809, 0.5928], ["O", "1a", 0.111, 0.7894, 0.2356], ["O", "1a", 0.1692, 0.697, 0.8862], ["O", "1a", 0.2919, 0.2109, 0.7066], ["O", "1a", 0.3401, 0.2131, 0.3528], ["O", "1a", 0.424, 0.6436, 0.3865], ["O", "1a", 0.483, 0.3109, 0.0417], ["O", "1a", 0.5765, 0.9396, 0.774], ["O", "1a", 0.6306, 0.6018, 0.8781], ["O", "1a", 0.688, 0.0639, 0.2283], ["O", "1a", 0.8121, 0.3393, 0.5637]], "relaxed_in": "r²SCAN", "starting_structure": "a measured one from the Crystallography Open Database"}, "values": {"gap_slope_with_pressure_meV_per_GPa": 12.8, "gap_slope_with_log_volume_eV": -0.27, "least_direct_gap_slope_with_log_volume_eV": -0.6, "hydrostatic_bulk_modulus_GPa": 21.0}, "ground_state": {"method": "r²SCAN", "program": "dft", "energy_above_hull_meV_per_atom": 0, "band_gap_eV": 2.35, "band_gap_with_spin_orbit_eV": 2.29, "magnetic_order": "none"}, "notes_on_the_results": {"notes": ["With 2% less and more volume (steps of 0.02 in ln V), and the shape and atoms relaxed, the pressure changes by +0.44 and −0.40 GPa, which is a bulk modulus of 21.0 GPa. Each 1% of volume changes a by 0.53%, b by 0.28% and c by 0.25%, and the angles too.", "The r²SCAN gap changes by +5 meV when squeezed and by −6 meV when stretched, so dE/d ln V is −0.27 eV and dE/dP is 12.8 meV per GPa.", "The least direct gap changes by +11 meV when squeezed and by −13 meV when stretched, so its dE/d ln V is −0.60 eV and its dE/dP is 28.5 meV per GPa.", "A slope of under 1 eV in the volume is within the method's error, so even its sign is unsure."]}, "run_times": {"this_property": ["r²SCAN relaxation in a fixed cell, 9 runs (18 atoms, 140 k-points): from 47 s (3 steps) to 1.9 min (7 steps) on 16 vCPUs (AMD EPYC), summing to 12 min.", "r²SCAN single point with band energies, 3 runs (18 atoms, 36 k-points): from 18 s (bands at 78 k-points) to 20 s (bands at 70 k-points) on 16 vCPUs (AMD EPYC), summing to 57 s.", "Together these used 3.5 vCPU-hours."]}}